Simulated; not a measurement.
{"material": "RhAs on Si(001)", "family": "metallic compounds on silicon and germanium", "design": {"semiconductor": "Si", "face": "(001)", "contact": "RhAs"}, "name": "RhAs on Si(001)", "semiconductor": "Si", "semiconductor_face": "(001)", "contact": "RhAs", "contact_structure": "relaxed from COD 9017395", "contact_space_group": "Pnma", "spin": "none, so any magnetic order is left out", "terminating_element": null, "segregated_element": null, "method": "Periodic cells of alternating semiconductor and contact, each with two interfaces and its own orientation of the contact, which takes the strain. The learned potential PET-MAD chose each cell's endings and arrangement. Our DFT code then relaxed all but the semiconductor's middle in r²SCAN (PAW, 480 eV). A barrier joins r²SCAN's Fermi level to the bulk's HSE06 band edges through the electrostatic potential in that middle, with spin–orbit coupling in the valence edge. It and the interface energy are means of the cell's two interfaces. The interface energy is against the bulk semiconductor and the strained contact, whose strain energy is the learned potential's, at the chemical potentials given, which are in the middle of any range that is left free, and against the pure element for any added atoms. That with no reservoir has each cell at the potentials that favour it least, of those that the two crystals allow. A relaxation has settled once its forces are under 0.12 eV/Å and the next step promises under 0.03 eV, or once they are under 0.35 eV/Å and two steps have gained under 0.03 eV.", "check_against_measurements": {"summary": "This method failed its comparison with measurements on such contacts. Against published barriers of 12 compound contacts on Si and Ge, half of them sputtered nitrides and most with one reading, it was 0.30 eV off (root mean square). The difference between two contacts was 0.36 eV off, which is worse than the 0.26 eV of predicting none, and had the right sign in only 7 of 18 pairs that differ by 0.2 eV or more. Three of the nitrides, including the worst miss, had an amorphous layer at the interface, which the calculation lacks, but it fails without them too. SiGe and interface energies are unchecked. So these values are this method's, and aren't known to be a real contact's.", "properties": {}}, "notes": ["arsenic's chemical potential is against its layers as r²SCAN relaxed them, which lie much further apart than in grey arsenic", "every interface is clean and at 0 K; the search lets the outer 3 to 4 Å of each crystal mix, which for a reactive metal can take up most or all of the contact, as that may be only 11 Å thick", "the search is short and can miss the lowest arrangement, and the barriers have no image lowering or band bending", "the k-mesh is shifted to leave out the zone's centre, so states at a band's very edge aren't sampled; a negative barrier means that the Fermi level lies in the band, and its size is rough", "VASP supplied the band edges' small steps from the k-mesh to the true extrema, and the spin–orbit shift"], "caution": "Some of these results are doubtful; see the notes after them.", "electron_barrier_eV": 0.63, "hole_barrier_eV": 0.49, "hse06_band_gap_eV": 1.12, "interface_energy_J_per_m2": 0.11, "interface_energy_with_no_reservoir_J_per_m2": 0.7, "values_are": "means over the cells", "cells_without_a_result": 0, "barrier_standard_error_eV": 0.08, "barrier_standard_error_is": "from the 0.14 eV by which such a contact's cells usually scatter", "chemical_potentials_against_the_elements_eV": {"Si": 0.0, "Rh": -0.52, "As": -0.52}, "cells": [{"contact_face": "(001)", "contact_strains_percent": [0.4, -4.1], "area_angstrom2": 59.2, "formula": "As30Rh39Si68", "electron_barrier_eV": 0.66, "hole_barrier_eV": 0.46, "interface_energy_J_per_m2": 0.03, "rough_electron_barriers_at_the_semiconductors_upper_and_lower_faces_from_the_field_in_its_middle_eV": [0.74, 0.59], "depth_of_the_deepest_atom_whose_bonding_differs_from_the_bulks_angstrom": 5.5, "k_mesh": [6, 4, 1], "largest_force_eV_per_angstrom": 0.066, "relaxation_settled": true, "thickest_mixed_layer_angstrom": 2.1, "contact_atoms": 69, "contact_atoms_over_3.6_angstrom_from_the_semiconductors": 44, "structure_from_the_learned_potential": {"lattice_angstrom": [[3.846, 3.846, 0.0], [-7.693, 7.693, 0.0], [-1.297, -1.429, 40.11]], "species": ["Rh", "Rh", "Rh", "As", "As", "As", "As", "As", "As", "Rh", "Rh", "Rh", "Rh", "Rh", "Rh", "Si", "Si", "Si", "Si", "Si", "Si", "Si", "Rh", "Si", "Si", "Si", "Si", "Si", "Si", "Si", "Si", "Si", "Si", "Si", "Si", "Si", "Si", "Si", "Si", "Si", "Si", "Si", "Si", "Si", "Si", "Si", "Si", "Si", "Si", "Si", "Si", "Si", "Si", "Si", "Si", "Si", "Si", "Si", "Si", "Si", "Si", "Si", "Si", "Si", "Si", "Si", "Si", "Si", "Si", "Si", "Si", "Si", "Si", "Si", "Si", "Si", "Si", "Si", "Rh", "Si", "Si", "Si", "Rh", "Si", "Si", "Si", "Rh", "Rh", "Rh", "Rh", "Rh", "Rh", "As", "As", "As", "As", "As", "As", "Rh", "Rh", "Rh", "Rh", "Rh", "Rh", "As", "As", "As", "As", "As", "As", "Rh", "Rh", "Rh", "Rh", "Rh", "Rh", "As", "As", "As", "As", "As", "As", "Rh", "Rh", "Rh", "Rh", "Rh", "Rh", "As", "As", "As", "As", "As", "As", "Rh", "Rh", "Rh"], "cartesian_positions_angstrom": [[-4.248, 7.773, -14.478], [-1.748, 5.249, -14.442], [0.9, 2.606, -14.334], [-1.727, 7.772, -13.677], [-4.357, 10.231, -13.572], [0.545, 4.952, -13.51], [-5.291, 6.905, -12.544], [-0.319, 1.481, -12.491], [-2.84, 4.132, -12.508], [-2.87, 6.49, -12.03], [-5.706, 9.236, -11.618], [1.34, 5.897, -11.322], [-1.255, 8.659, -11.338], [-3.471, 10.772, -11.29], [-0.091, 3.557, -11.045], [-0.954, 5.861, -10.673], [-3.639, 8.399, -10.657], [2.188, 3.866, -10.366], [-3.924, 6.237, -9.742], [0.978, 1.904, -9.511], [-1.379, 2.439, -9.293], [-2.31, 9.697, -9.03], [-0.001, 0.029, -8.579], [-1.963, 5.859, -8.586], [1.891, 3.0, -7.511], [-1.865, 3.836, -7.445], [-1.918, 7.89, -7.46], [-5.765, 8.317, -7.264], [-0.016, -0.003, -6.116], [0.079, 3.808, -6.154], [0.017, 7.703, -6.128], [-3.819, 7.712, -6.118], [0.0, 1.923, -4.76], [0.0, 5.77, -4.76], [-3.846, 5.77, -4.76], [-3.846, 9.616, -4.76], [-5.77, 5.77, -3.4], [1.923, 1.923, -3.4], [-1.923, 1.923, -3.4], [-1.923, 5.77, -3.4], [-5.77, 7.693, -2.04], [1.923, 3.846, -2.04], [-1.923, 3.846, -2.04], [-1.923, 7.693, -2.04], [0.0, 7.693, -0.68], [-3.846, 7.693, -0.68], [0.0, 0.0, -0.68], [0.0, 3.846, -0.68], [-3.846, 5.77, 0.68], [-3.846, 9.616, 0.68], [0.0, 1.923, 0.68], [0.0, 5.77, 0.68], [-1.923, 1.923, 2.04], [-1.923, 5.77, 2.04], [-1.923, 9.616, 2.04], [-5.77, 9.616, 2.04], [-1.923, 3.846, 3.4], [-1.923, 7.693, 3.4], [-5.77, 7.693, 3.4], [1.923, 3.846, 3.4], [0.0, 0.0, 4.76], [0.0, 3.846, 4.76], [-3.846, 3.846, 4.76], [-3.846, 7.693, 4.76], [0.008, 1.918, 6.087], [-0.048, 5.779, 6.134], [-3.856, 5.761, 6.135], [-3.802, 9.618, 6.153], [-1.92, 2.007, 7.408], [-5.768, 9.602, 7.449], [-1.973, 5.76, 7.539], [-1.881, 9.535, 7.576], [1.761, 3.916, 8.668], [-5.68, 7.689, 8.84], [-2.045, 3.825, 8.923], [-1.82, 7.61, 9.002], [3.75, 3.859, 9.801], [-0.004, 4.38, 10.199], [0.046, 7.025, 10.435], [-3.828, 7.465, 10.441], [-0.223, 2.078, 10.987], [-3.243, 5.287, 11.218], [-6.035, 8.259, 11.38], [-4.04, 10.582, 11.936], [-1.502, 7.792, 11.99], [1.425, 5.671, 11.967], [-1.128, 5.486, 12.443], [1.181, 3.34, 12.463], [-3.655, 8.42, 12.677], [-5.183, 6.06, 12.95], [-3.173, 3.741, 13.219], [-0.458, 1.089, 13.284], [-5.779, 8.755, 13.875], [-0.701, 3.623, 13.978], [-3.03, 6.23, 13.974], [-2.808, 9.137, 14.936], [2.162, 3.819, 14.995], [-0.321, 6.461, 15.084], [-4.276, 5.056, 15.746], [-6.87, 7.635, 15.741], [-1.728, 2.445, 15.769], [0.163, 4.413, 16.4], [-2.376, 7.019, 16.38], [-4.933, 9.568, 16.42], [0.327, 1.973, 17.1], [-2.257, 4.533, 17.094], [-4.821, 7.134, 17.049], [1.36, 5.585, 18.161], [-1.209, 8.169, 18.149], [-3.769, 10.724, 18.149], [1.456, 3.161, 18.873], [-1.094, 5.707, 18.852], [-3.665, 8.275, 18.846], [-0.448, 1.218, 19.518], [-3.013, 3.776, 19.505], [-5.587, 6.35, 19.497], [-0.57, 3.675, 20.221], [-3.129, 6.238, 20.187], [-5.696, 8.807, 20.203], [2.22, 3.907, 21.287], [-0.324, 6.458, 21.283], [-2.903, 9.04, 21.271], [-1.714, 2.503, 21.984], [-4.299, 5.058, 21.928], [-6.875, 7.644, 21.958], [0.202, 4.43, 22.651], [-2.382, 6.978, 22.586], [-4.957, 9.566, 22.618], [0.304, 1.982, 23.377], [-2.264, 4.534, 23.331], [-4.839, 7.098, 23.285], [1.361, 5.575, 24.462], [-1.249, 8.113, 24.372], [-3.807, 10.693, 24.412], [1.422, 3.17, 25.171], [-1.06, 5.656, 25.089], [-3.674, 8.278, 25.01]]}, "structure_relaxed_in_r2scan": {"lattice_angstrom": [[3.846, 3.846, 0.0], [-7.693, 7.693, 0.0], [-1.274, -1.411, 40.101]], "species": ["Rh", "Rh", "Rh", "As", "As", "As", "As", "As", "As", "Rh", "Rh", "Rh", "Rh", "Rh", "Rh", "Si", "Si", "Si", "Si", "Si", "Si", "Si", "Rh", "Si", "Si", "Si", "Si", "Si", "Si", "Si", "Si", "Si", "Si", "Si", "Si", "Si", "Si", "Si", "Si", "Si", "Si", "Si", "Si", "Si", "Si", "Si", "Si", "Si", "Si", "Si", "Si", "Si", "Si", "Si", "Si", "Si", "Si", "Si", "Si", "Si", "Si", "Si", "Si", "Si", "Si", "Si", "Si", "Si", "Si", "Si", "Si", "Si", "Si", "Si", "Si", "Si", "Si", "Si", "Rh", "Si", "Si", "Si", "Rh", "Si", "Si", "Si", "Rh", "Rh", "Rh", "Rh", "Rh", "Rh", "As", "As", "As", "As", "As", "As", "Rh", "Rh", "Rh", "Rh", "Rh", "Rh", "As", "As", "As", "As", "As", "As", "Rh", "Rh", "Rh", "Rh", "Rh", "Rh", "As", "As", "As", "As", "As", "As", "Rh", "Rh", "Rh", "Rh", "Rh", "Rh", "As", "As", "As", "As", "As", "As", "Rh", "Rh", "Rh"], "cartesian_positions_angstrom": [[-4.305, 7.798, -14.493], [-1.77, 5.214, -14.434], [0.872, 2.584, -14.335], [-1.728, 7.771, -13.699], [-4.363, 10.234, -13.61], [0.534, 4.942, -13.538], [-5.272, 6.92, -12.53], [-0.344, 1.463, -12.491], [-2.801, 4.142, -12.443], [-2.867, 6.496, -12.035], [-5.706, 9.218, -11.63], [1.301, 5.86, -11.329], [-1.236, 8.66, -11.38], [-3.498, 10.787, -11.33], [-0.108, 3.503, -11.026], [-0.97, 5.801, -10.666], [-3.648, 8.409, -10.638], [2.165, 3.828, -10.339], [-3.971, 6.241, -9.74], [0.998, 1.826, -9.539], [-1.387, 2.41, -9.292], [-2.353, 9.695, -9.02], [-0.015, 0.019, -8.549], [-2.005, 5.858, -8.59], [1.903, 3.023, -7.433], [-1.89, 3.83, -7.452], [-1.918, 7.886, -7.46], [-5.791, 8.385, -7.226], [-0.05, 0.001, -6.089], [0.049, 3.814, -6.149], [0.009, 7.699, -6.122], [-3.826, 7.711, -6.123], [0.0, 1.923, -4.76], [0.0, 5.77, -4.76], [-3.846, 5.77, -4.76], [-3.846, 9.616, -4.76], [-5.77, 5.77, -3.4], [1.923, 1.923, -3.4], [-1.923, 1.923, -3.4], [-1.923, 5.77, -3.4], [-5.77, 7.693, -2.04], [1.923, 3.846, -2.04], [-1.923, 3.846, -2.04], [-1.923, 7.693, -2.04], [0.0, 7.693, -0.68], [-3.846, 7.693, -0.68], [0.0, 0.0, -0.68], [0.0, 3.846, -0.68], [-3.846, 5.77, 0.68], [-3.846, 9.616, 0.68], [0.0, 1.923, 0.68], [0.0, 5.77, 0.68], [-1.923, 1.923, 2.04], [-1.923, 5.77, 2.04], [-1.923, 9.616, 2.04], [-5.77, 9.616, 2.04], [-1.923, 3.846, 3.4], [-1.923, 7.693, 3.4], [-5.77, 7.693, 3.4], [1.923, 3.846, 3.4], [0.0, 0.0, 4.76], [0.0, 3.846, 4.76], [-3.846, 3.846, 4.76], [-3.846, 7.693, 4.76], [0.016, 1.915, 6.087], [-0.022, 5.78, 6.139], [-3.843, 5.757, 6.133], [-3.794, 9.621, 6.136], [-1.892, 1.987, 7.437], [-5.748, 9.596, 7.436], [-1.95, 5.749, 7.534], [-1.881, 9.533, 7.559], [1.702, 3.868, 8.683], [-5.694, 7.683, 8.806], [-2.025, 3.828, 8.939], [-1.841, 7.616, 8.984], [3.736, 4.074, 9.674], [-0.013, 4.417, 10.222], [0.03, 7.058, 10.423], [-3.815, 7.426, 10.457], [-0.158, 2.116, 11.01], [-3.131, 5.281, 11.185], [-6.124, 7.914, 11.312], [-4.239, 10.558, 11.895], [-1.555, 7.882, 11.915], [1.436, 5.76, 11.912], [-1.085, 5.581, 12.483], [1.162, 3.484, 12.47], [-3.753, 8.441, 12.642], [-5.233, 6.025, 13.115], [-3.176, 3.852, 13.213], [-0.422, 1.133, 13.274], [-5.813, 8.624, 13.842], [-0.777, 3.58, 13.943], [-3.041, 6.269, 14.001], [-2.843, 9.107, 14.948], [2.123, 3.812, 14.952], [-0.361, 6.42, 15.02], [-4.279, 5.005, 15.757], [-6.884, 7.611, 15.741], [-1.782, 2.468, 15.774], [0.159, 4.398, 16.423], [-2.402, 6.998, 16.412], [-4.953, 9.556, 16.403], [0.299, 1.959, 17.081], [-2.266, 4.526, 17.1], [-4.831, 7.116, 17.034], [1.342, 5.599, 18.161], [-1.208, 8.166, 18.135], [-3.798, 10.727, 18.139], [1.445, 3.156, 18.834], [-1.102, 5.699, 18.84], [-3.678, 8.272, 18.811], [-0.475, 1.23, 19.529], [-3.044, 3.788, 19.533], [-5.597, 6.352, 19.486], [-0.58, 3.67, 20.217], [-3.139, 6.247, 20.178], [-5.708, 8.813, 20.173], [2.194, 3.902, 21.268], [-0.349, 6.448, 21.281], [-2.921, 9.035, 21.24], [-1.744, 2.503, 21.97], [-4.323, 5.066, 21.911], [-6.889, 7.65, 21.916], [0.186, 4.42, 22.656], [-2.399, 6.982, 22.579], [-4.966, 9.567, 22.597], [0.29, 1.969, 23.35], [-2.285, 4.536, 23.316], [-4.861, 7.101, 23.26], [1.35, 5.57, 24.454], [-1.236, 8.125, 24.361], [-3.816, 10.702, 24.382], [1.409, 3.157, 25.116], [-1.068, 5.641, 25.055], [-3.668, 8.277, 24.972]]}}, {"contact_face": "(100)", "contact_strains_percent": [6.5, -5.3], "area_angstrom2": 88.8, "formula": "As40Rh52Si107", "electron_barrier_eV": 0.67, "hole_barrier_eV": 0.45, "interface_energy_J_per_m2": 0.15, "rough_electron_barriers_at_the_semiconductors_upper_and_lower_faces_from_the_field_in_its_middle_eV": [0.78, 0.57], "k_mesh": [4, 2, 1], "largest_force_eV_per_angstrom": 0.185, "relaxation_settled": true, "thickest_mixed_layer_angstrom": 4.1, "contact_atoms": 92, "contact_atoms_over_3.6_angstrom_from_the_semiconductors": 52, "structure_from_the_learned_potential": {"lattice_angstrom": [[7.693, 0.0, 0.0], [0.0, 11.539, 0.0], [-1.877, -4.63, 39.698]], "species": ["Rh", "Rh", "Rh", "Rh", "Rh", "Rh", "Rh", "Rh", "As", "As", "As", "As", "As", "As", "As", "As", "Rh", "Rh", "Rh", "Rh", "Rh", "Rh", "Rh", "Si", "Si", "Rh", "Si", "Si", "Si", "Si", "Rh", "Rh", "Si", "Si", "Si", "Si", "Si", "Si", "Si", "Si", "Si", "Si", "Si", "Si", "Si", "Si", "Si", "Si", "Si", "Si", "Si", "Si", "Si", "Si", "Si", "Si", "Si", "Si", "Si", "Si", "Si", "Si", "Si", "Si", "Si", "Si", "Si", "Si", "Si", "Si", "Si", "Si", "Si", "Si", "Si", "Si", "Si", "Si", "Si", "Si", "Si", "Si", "Si", "Si", "Si", "Si", "Si", "Si", "Si", "Si", "Si", "Si", "Si", "Si", "Si", "Si", "Si", "Si", "Si", "Si", "Si", "Si", "Si", "Si", "Si", "Si", "Si", "Si", "Si", "Si", "Si", "Si", "Si", "Si", "Si", "Si", "Si", "Si", "Si", "Si", "Si", "Si", "Rh", "Si", "Si", "Si", "Rh", "Si", "Si", "Rh", "Si", "Si", "Si", "Si", "As", "Si", "Rh", "Rh", "Rh", "Rh", "Rh", "Rh", "Rh", "As", "As", "As", "Si", "As", "As", "As", "As", "Rh", "Rh", "Rh", "Rh", "Rh", "Rh", "Rh", "Rh", "As", "As", "As", "As", "As", "As", "As", "As", "Rh", "Rh", "Rh", "Rh", "Rh", "Rh", "Rh", "Rh", "As", "As", "As", "As", "As", "As", "As", "As", "Rh", "Rh", "Rh", "Rh", "Rh", "Rh", "Rh", "Rh", "As", "As", "As", "As", "As", "As", "As", "As"], "cartesian_positions_angstrom": [[2.44, 3.063, -15.9], [6.277, 3.028, -15.896], [0.45, 0.797, -15.911], [4.284, 0.783, -15.901], [0.288, 6.502, -15.829], [4.178, 6.565, -15.756], [6.193, 8.908, -15.784], [2.327, 8.855, -15.77], [2.249, 5.349, -14.839], [6.212, 11.244, -14.715], [2.391, 11.23, -14.705], [6.029, 5.239, -14.679], [0.389, 8.322, -14.364], [4.423, 8.351, -14.106], [3.919, 2.201, -13.978], [0.182, 2.176, -13.951], [1.989, 3.653, -13.201], [5.847, 3.412, -13.066], [7.406, 5.807, -12.747], [4.357, 5.957, -12.746], [3.035, 9.769, -12.506], [2.282, 0.909, -12.493], [6.813, 0.649, -12.351], [5.918, 7.585, -12.163], [2.679, 7.475, -12.138], [0.514, 8.311, -12.015], [0.743, 10.633, -11.943], [4.495, 0.138, -11.814], [3.85, 3.796, -11.683], [0.173, 3.809, -11.627], [5.83, 9.755, -11.202], [2.057, 5.437, -11.155], [7.528, 1.853, -10.38], [3.78, 8.995, -10.312], [0.043, 6.473, -10.263], [3.774, 1.898, -10.277], [4.008, 6.466, -10.234], [0.102, 9.042, -9.799], [1.804, 1.863, -8.978], [5.861, 5.888, -8.902], [5.702, 1.945, -8.893], [5.747, 9.603, -8.802], [1.972, 5.78, -8.811], [2.09, 9.585, -8.745], [5.759, 3.892, -7.566], [1.891, 3.795, -7.551], [5.764, 0.034, -7.505], [1.947, 0.025, -7.5], [1.964, 7.667, -7.42], [5.763, 7.704, -7.43], [3.857, 0.011, -6.12], [3.83, 3.853, -6.168], [3.864, 7.681, -6.069], [0.005, -0.005, -6.139], [-0.019, 3.852, -6.153], [0.011, 7.695, -6.101], [3.846, 1.923, -4.76], [3.846, 5.77, -4.76], [3.846, 9.616, -4.76], [0.0, 1.923, -4.76], [0.0, 5.77, -4.76], [0.0, 9.616, -4.76], [5.77, 9.616, -3.4], [5.77, 1.923, -3.4], [5.77, 5.77, -3.4], [1.923, 9.616, -3.4], [1.923, 1.923, -3.4], [1.923, 5.77, -3.4], [5.77, 11.539, -2.04], [5.77, 3.846, -2.04], [5.77, 7.693, -2.04], [1.923, 11.539, -2.04], [1.923, 3.846, -2.04], [1.923, 7.693, -2.04], [0.0, 7.693, -0.68], [0.0, 0.0, -0.68], [0.0, 3.846, -0.68], [3.846, 7.693, -0.68], [3.846, 0.0, -0.68], [3.846, 3.846, -0.68], [0.0, 9.616, 0.68], [0.0, 1.923, 0.68], [0.0, 5.77, 0.68], [3.846, 9.616, 0.68], [3.846, 1.923, 0.68], [3.846, 5.77, 0.68], [1.923, 5.77, 2.04], [1.923, 9.616, 2.04], [1.923, 1.923, 2.04], [5.77, 5.77, 2.04], [5.77, 9.616, 2.04], [5.77, 1.923, 2.04], [1.923, 7.693, 3.4], [1.923, 11.539, 3.4], [1.923, 3.846, 3.4], [5.77, 7.693, 3.4], [5.77, 11.539, 3.4], [5.77, 3.846, 3.4], [3.846, 3.846, 4.76], [3.846, 7.693, 4.76], [3.846, 0.0, 4.76], [0.0, 3.846, 4.76], [0.0, 7.693, 4.76], [0.0, 0.0, 4.76], [3.909, 5.802, 6.103], [3.769, 9.592, 6.166], [3.837, 1.911, 6.107], [7.734, 5.797, 6.138], [7.63, 9.587, 6.158], [7.724, 1.918, 6.106], [5.782, 1.955, 7.414], [2.014, 5.792, 7.446], [5.695, 9.688, 7.505], [1.938, 1.839, 7.492], [5.804, 5.872, 7.498], [1.826, 9.529, 7.556], [5.87, 3.892, 8.69], [2.074, 3.834, 8.719], [5.885, 0.092, 8.8], [1.753, 11.465, 8.893], [1.829, 7.58, 8.989], [5.823, 7.114, 9.556], [5.452, 9.439, 9.909], [0.137, 4.214, 9.955], [3.998, 3.861, 10.074], [3.802, 11.397, 10.093], [7.586, 11.345, 10.433], [3.558, 8.125, 10.512], [7.623, 8.926, 10.681], [0.352, 6.608, 10.711], [0.397, 2.078, 11.167], [4.21, 1.891, 11.264], [5.892, 5.742, 11.555], [2.142, 5.274, 11.812], [1.698, 11.292, 12.062], [6.004, 10.601, 12.096], [3.721, 9.961, 12.137], [0.023, 4.269, 12.366], [4.19, 4.306, 12.4], [6.331, 8.036, 12.513], [2.35, 7.516, 12.545], [6.278, 1.483, 12.598], [2.231, 2.153, 12.668], [4.35, 6.577, 13.59], [0.356, 6.565, 13.637], [4.176, 0.578, 13.66], [0.569, 0.753, 13.931], [6.18, 3.477, 14.223], [2.434, 9.339, 14.311], [6.345, 9.549, 14.467], [2.394, 3.684, 14.483], [0.368, 4.8, 15.308], [6.22, 7.156, 15.326], [4.382, 4.824, 15.327], [6.335, 1.253, 15.426], [2.395, 7.029, 15.409], [2.44, 1.327, 15.452], [4.318, 10.558, 15.485], [0.628, 10.574, 15.5], [0.482, 2.515, 16.471], [0.501, 8.273, 16.503], [4.385, 2.51, 16.495], [4.301, 8.283, 16.488], [2.433, 11.161, 17.192], [2.426, 5.39, 17.166], [6.275, 11.151, 17.201], [6.255, 5.405, 17.063], [2.423, 1.941, 18.257], [2.42, 7.705, 18.196], [6.264, 1.938, 18.228], [6.265, 7.694, 18.162], [0.486, 9.954, 18.281], [0.493, 4.209, 18.192], [4.346, 9.955, 18.273], [4.356, 4.203, 18.208], [0.497, 0.745, 19.329], [0.498, 6.498, 19.278], [4.342, 0.748, 19.336], [4.357, 6.499, 19.286], [2.424, 9.386, 19.954], [2.432, 3.625, 19.982], [6.27, 9.378, 19.938], [6.277, 3.624, 19.966], [2.437, 1.311, 21.085], [2.46, 7.071, 20.975], [6.278, 1.317, 21.056], [6.313, 7.076, 20.96], [0.496, 10.579, 21.046], [0.527, 4.82, 21.042], [4.349, 10.577, 21.043], [4.371, 4.813, 21.048], [0.486, 2.53, 22.161], [0.53, 8.262, 22.074], [4.319, 2.522, 22.162], [4.376, 8.244, 22.084], [2.447, 11.137, 22.795], [2.401, 5.429, 22.762], [6.273, 11.118, 22.774], [6.276, 5.446, 22.765]]}, "structure_relaxed_in_r2scan": {"lattice_angstrom": [[7.693, 0.0, 0.0], [0.0, 11.539, 0.0], [-1.943, -4.563, 39.72]], "species": ["Rh", "Rh", "Rh", "Rh", "Rh", "Rh", "Rh", "Rh", "As", "As", "As", "As", "As", "As", "As", "As", "Rh", "Rh", "Rh", "Rh", "Rh", "Rh", "Rh", "Si", "Si", "Rh", "Si", "Si", "Si", "Si", "Rh", "Rh", "Si", "Si", "Si", "Si", "Si", "Si", "Si", "Si", "Si", "Si", "Si", "Si", "Si", "Si", "Si", "Si", "Si", "Si", "Si", "Si", "Si", "Si", "Si", "Si", "Si", "Si", "Si", "Si", "Si", "Si", "Si", "Si", "Si", "Si", "Si", "Si", "Si", "Si", "Si", "Si", "Si", "Si", "Si", "Si", "Si", "Si", "Si", "Si", "Si", "Si", "Si", "Si", "Si", "Si", "Si", "Si", "Si", "Si", "Si", "Si", "Si", "Si", "Si", "Si", "Si", "Si", "Si", "Si", "Si", "Si", "Si", "Si", "Si", "Si", "Si", "Si", "Si", "Si", "Si", "Si", "Si", "Si", "Si", "Si", "Si", "Si", "Si", "Si", "Si", "Si", "Rh", "Si", "Si", "Si", "Rh", "Si", "Si", "Rh", "Si", "Si", "Si", "Si", "As", "Si", "Rh", "Rh", "Rh", "Rh", "Rh", "Rh", "Rh", "As", "As", "As", "Si", "As", "As", "As", "As", "Rh", "Rh", "Rh", "Rh", "Rh", "Rh", "Rh", "Rh", "As", "As", "As", "As", "As", "As", "As", "As", "Rh", "Rh", "Rh", "Rh", "Rh", "Rh", "Rh", "Rh", "As", "As", "As", "As", "As", "As", "As", "As", "Rh", "Rh", "Rh", "Rh", "Rh", "Rh", "Rh", "Rh", "As", "As", "As", "As", "As", "As", "As", "As"], "cartesian_positions_angstrom": [[2.496, 3.014, -15.916], [6.34, 2.988, -15.926], [0.503, 0.747, -15.919], [4.343, 0.74, -15.892], [0.426, 6.483, -15.778], [4.281, 6.497, -15.79], [6.263, 8.809, -15.814], [2.357, 8.813, -15.735], [2.341, 5.293, -14.741], [6.263, 11.163, -14.701], [2.435, 11.211, -14.654], [6.104, 5.178, -14.705], [0.445, 8.299, -14.271], [4.572, 8.27, -14.071], [3.966, 2.1, -13.948], [0.178, 2.076, -13.937], [2.007, 3.519, -13.191], [5.868, 3.382, -13.09], [7.498, 5.724, -12.806], [4.233, 5.821, -12.879], [3.02, 9.611, -12.674], [2.477, 0.777, -12.343], [6.894, 0.56, -12.298], [5.893, 7.437, -12.202], [2.639, 7.364, -12.088], [0.444, 8.209, -11.883], [0.888, 10.631, -11.771], [4.583, 0.032, -11.812], [3.944, 3.726, -11.681], [0.164, 3.744, -11.649], [5.761, 9.675, -11.182], [2.135, 5.282, -11.134], [7.509, 1.838, -10.329], [3.732, 8.926, -10.362], [0.073, 6.309, -10.362], [3.689, 1.869, -10.275], [3.89, 6.456, -10.071], [0.085, 9.349, -9.851], [1.771, 1.903, -8.921], [5.881, 5.887, -8.95], [5.646, 1.918, -8.909], [5.722, 9.618, -8.795], [1.917, 5.774, -8.794], [2.107, 9.643, -8.772], [5.742, 3.886, -7.587], [1.871, 3.814, -7.504], [5.739, 0.036, -7.49], [1.955, 0.049, -7.475], [1.927, 7.7, -7.452], [5.768, 7.7, -7.45], [3.851, 0.017, -6.101], [3.829, 3.857, -6.164], [3.849, 7.678, -6.098], [-0.003, -0.006, -6.142], [-0.045, 3.852, -6.146], [0.002, 7.7, -6.103], [3.846, 1.923, -4.76], [3.846, 5.77, -4.76], [3.846, 9.616, -4.76], [0.0, 1.923, -4.76], [0.0, 5.77, -4.76], [0.0, 9.616, -4.76], [5.77, 9.616, -3.4], [5.77, 1.923, -3.4], [5.77, 5.77, -3.4], [1.923, 9.616, -3.4], [1.923, 1.923, -3.4], [1.923, 5.77, -3.4], [5.77, 11.539, -2.04], [5.77, 3.846, -2.04], [5.77, 7.693, -2.04], [1.923, 11.539, -2.04], [1.923, 3.846, -2.04], [1.923, 7.693, -2.04], [0.0, 7.693, -0.68], [0.0, 0.0, -0.68], [0.0, 3.846, -0.68], [3.846, 7.693, -0.68], [3.846, 0.0, -0.68], [3.846, 3.846, -0.68], [0.0, 9.616, 0.68], [0.0, 1.923, 0.68], [0.0, 5.77, 0.68], [3.846, 9.616, 0.68], [3.846, 1.923, 0.68], [3.846, 5.77, 0.68], [1.923, 5.77, 2.04], [1.923, 9.616, 2.04], [1.923, 1.923, 2.04], [5.77, 5.77, 2.04], [5.77, 9.616, 2.04], [5.77, 1.923, 2.04], [1.923, 7.693, 3.4], [1.923, 11.539, 3.4], [1.923, 3.846, 3.4], [5.77, 7.693, 3.4], [5.77, 11.539, 3.4], [5.77, 3.846, 3.4], [3.846, 3.846, 4.76], [3.846, 7.693, 4.76], [3.846, 0.0, 4.76], [0.0, 3.846, 4.76], [0.0, 7.693, 4.76], [0.0, 0.0, 4.76], [3.899, 5.799, 6.106], [3.787, 9.589, 6.164], [3.831, 1.914, 6.1], [7.73, 5.798, 6.131], [7.664, 9.585, 6.15], [7.716, 1.923, 6.102], [5.768, 1.964, 7.415], [1.996, 5.811, 7.448], [5.731, 9.724, 7.474], [1.933, 1.843, 7.476], [5.806, 5.876, 7.498], [1.845, 9.55, 7.564], [5.854, 3.9, 8.708], [2.044, 3.836, 8.715], [5.908, 0.11, 8.793], [1.761, 11.493, 8.881], [1.85, 7.596, 9.0], [5.792, 7.12, 9.554], [5.448, 9.458, 9.854], [0.129, 4.248, 9.965], [3.969, 3.881, 10.079], [3.822, 11.44, 10.068], [7.603, 11.37, 10.439], [3.613, 8.047, 10.503], [7.563, 8.897, 10.608], [0.37, 6.615, 10.757], [0.409, 2.06, 11.174], [4.128, 1.9, 11.288], [5.907, 5.736, 11.538], [2.255, 5.308, 11.717], [1.705, 11.294, 12.075], [6.003, 10.637, 12.076], [3.736, 9.97, 12.069], [0.129, 4.286, 12.325], [4.27, 4.244, 12.408], [6.403, 8.005, 12.587], [2.437, 7.492, 12.585], [6.304, 1.494, 12.63], [2.202, 2.139, 12.709], [4.406, 6.544, 13.588], [0.403, 6.593, 13.635], [4.167, 0.524, 13.662], [0.522, 0.708, 13.932], [6.156, 3.531, 14.192], [2.433, 9.375, 14.292], [6.311, 9.584, 14.426], [2.339, 3.712, 14.468], [0.316, 4.828, 15.306], [6.092, 7.134, 15.404], [4.297, 4.841, 15.386], [6.244, 1.3, 15.459], [2.299, 7.042, 15.469], [2.34, 1.356, 15.517], [4.311, 10.566, 15.558], [0.551, 10.581, 15.556], [0.419, 2.566, 16.468], [0.442, 8.268, 16.504], [4.332, 2.535, 16.472], [4.23, 8.289, 16.484], [2.425, 11.162, 17.218], [2.409, 5.364, 17.171], [6.277, 11.159, 17.208], [6.244, 5.386, 17.108], [2.427, 1.916, 18.298], [2.475, 7.666, 18.254], [6.28, 1.918, 18.28], [6.339, 7.661, 18.225], [0.524, 9.935, 18.327], [0.47, 4.181, 18.275], [4.364, 9.938, 18.322], [4.354, 4.173, 18.259], [0.497, 0.739, 19.358], [0.534, 6.465, 19.325], [4.351, 0.732, 19.351], [4.388, 6.467, 19.315], [2.431, 9.375, 19.982], [2.46, 3.609, 20.02], [6.277, 9.371, 19.972], [6.31, 3.61, 20.018], [2.428, 1.307, 21.11], [2.477, 7.065, 21.012], [6.256, 1.308, 21.133], [6.339, 7.074, 21.002], [0.49, 10.578, 21.067], [0.594, 4.792, 21.111], [4.345, 10.566, 21.065], [4.411, 4.795, 21.086], [0.47, 2.533, 22.236], [0.547, 8.263, 22.122], [4.315, 2.511, 22.191], [4.385, 8.237, 22.127], [2.443, 11.154, 22.846], [2.398, 5.438, 22.844], [6.284, 11.143, 22.856], [6.28, 5.454, 22.842]]}}, {"contact_face": "(001)", "contact_strains_percent": [6.5, 1.7], "area_angstrom2": 88.8, "formula": "As32Rh44Si105", "electron_barrier_eV": 0.55, "hole_barrier_eV": 0.57, "interface_energy_J_per_m2": 0.16, "rough_electron_barriers_at_the_semiconductors_upper_and_lower_faces_from_the_field_in_its_middle_eV": [0.38, 0.71], "k_mesh": [4, 2, 1], "largest_force_eV_per_angstrom": 0.098, "relaxation_settled": true, "thickest_mixed_layer_angstrom": 2.3, "contact_atoms": 76, "contact_atoms_over_3.6_angstrom_from_the_semiconductors": 40, "structure_from_the_learned_potential": {"lattice_angstrom": [[7.693, 0.0, 0.0], [0.0, 11.539, 0.0], [-0.489, 0.888, 36.806]], "species": ["Rh", "Rh", "Rh", "Rh", "As", "As", "As", "As", "As", "As", "As", "As", "Rh", "Rh", "Rh", "Rh", "Rh", "Rh", "Si", "Si", "Rh", "Rh", "Si", "Si", "Si", "Si", "Si", "Si", "Si", "Si", "Rh", "Rh", "Si", "Si", "Si", "Si", "Si", "Si", "Si", "Si", "Si", "Si", "Si", "Si", "Si", "Si", "Si", "Si", "Si", "Si", "Si", "Si", "Si", "Si", "Si", "Si", "Si", "Si", "Si", "Si", "Si", "Si", "Si", "Si", "Si", "Si", "Si", "Si", "Si", "Si", "Si", "Si", "Si", "Si", "Si", "Si", "Si", "Si", "Si", "Si", "Si", "Si", "Si", "Si", "Si", "Si", "Si", "Si", "Si", "Si", "Si", "Si", "Si", "Si", "Si", "Si", "Si", "Si", "Si", "Si", "Si", "Si", "Si", "Si", "Si", "Si", "Si", "Si", "Si", "Si", "Si", "Si", "Si", "Si", "Si", "Si", "Rh", "Si", "Si", "Si", "Si", "Rh", "Si", "Si", "Si", "Rh", "Si", "Si", "Si", "Si", "Rh", "Rh", "Rh", "Rh", "Rh", "Rh", "Rh", "As", "As", "As", "As", "As", "As", "As", "As", "Rh", "Rh", "Rh", "Rh", "Rh", "Rh", "Rh", "Rh", "As", "As", "As", "As", "As", "As", "As", "As", "Rh", "Rh", "Rh", "Rh", "Rh", "Rh", "Rh", "Rh", "As", "As", "As", "As", "As", "As", "As", "As", "Rh", "Rh", "Rh", "Rh"], "cartesian_positions_angstrom": [[1.926, 6.446, -15.158], [5.776, 6.445, -15.156], [1.938, 0.754, -15.094], [5.78, 0.753, -15.093], [3.81, 8.254, -14.548], [-0.034, 8.253, -14.547], [0.01, 2.382, -14.37], [3.856, 2.381, -14.369], [1.925, 4.735, -13.384], [5.773, 4.734, -13.383], [5.77, 10.964, -12.983], [1.925, 10.965, -12.983], [3.837, 6.489, -12.814], [-0.008, 6.488, -12.813], [7.68, 9.222, -12.273], [3.833, 9.222, -12.273], [3.85, 3.725, -12.231], [7.697, 3.724, -12.23], [1.913, 7.699, -11.701], [5.759, 7.699, -11.701], [5.772, 1.479, -11.385], [1.926, 1.479, -11.384], [7.696, 11.553, -11.282], [3.85, 11.553, -11.282], [0.006, 5.543, -10.604], [3.853, 5.544, -10.605], [0.006, 2.468, -10.239], [3.853, 2.469, -10.239], [3.847, 9.677, -9.953], [7.693, 9.677, -9.953], [1.924, 4.092, -9.894], [5.771, 4.092, -9.894], [1.931, 6.489, -9.521], [5.777, 6.489, -9.521], [5.786, 1.806, -8.896], [1.94, 1.806, -8.896], [1.923, 9.634, -8.67], [5.77, 9.634, -8.671], [5.774, 3.818, -7.551], [1.928, 3.818, -7.551], [5.771, 7.655, -7.479], [1.924, 7.655, -7.479], [1.924, 0.024, -7.411], [5.77, 0.024, -7.411], [3.847, 0.025, -6.084], [3.85, 3.859, -6.181], [3.847, 7.655, -6.131], [0.001, 0.025, -6.084], [0.003, 3.859, -6.182], [0.001, 7.655, -6.131], [3.846, 1.923, -4.76], [3.846, 5.77, -4.76], [3.846, 9.616, -4.76], [0.0, 1.923, -4.76], [0.0, 5.77, -4.76], [0.0, 9.616, -4.76], [5.77, 9.616, -3.4], [5.77, 1.923, -3.4], [5.77, 5.77, -3.4], [1.923, 9.616, -3.4], [1.923, 1.923, -3.4], [1.923, 5.77, -3.4], [5.77, 11.539, -2.04], [5.77, 3.846, -2.04], [5.77, 7.693, -2.04], [1.923, 11.539, -2.04], [1.923, 3.846, -2.04], [1.923, 7.693, -2.04], [0.0, 7.693, -0.68], [0.0, 0.0, -0.68], [0.0, 3.846, -0.68], [3.846, 7.693, -0.68], [3.846, 0.0, -0.68], [3.846, 3.846, -0.68], [0.0, 9.616, 0.68], [0.0, 1.923, 0.68], [0.0, 5.77, 0.68], [3.846, 9.616, 0.68], [3.846, 1.923, 0.68], [3.846, 5.77, 0.68], [1.923, 5.77, 2.04], [1.923, 9.616, 2.04], [1.923, 1.923, 2.04], [5.77, 5.77, 2.04], [5.77, 9.616, 2.04], [5.77, 1.923, 2.04], [1.923, 7.693, 3.4], [1.923, 11.539, 3.4], [1.923, 3.846, 3.4], [5.77, 7.693, 3.4], [5.77, 11.539, 3.4], [5.77, 3.846, 3.4], [3.846, 3.846, 4.76], [3.846, 7.693, 4.76], [3.846, 0.0, 4.76], [0.0, 3.846, 4.76], [0.0, 7.693, 4.76], [0.0, 0.0, 4.76], [3.879, 5.737, 6.168], [3.944, 9.625, 6.062], [3.758, 1.943, 6.151], [7.719, 5.736, 6.151], [7.702, 9.615, 6.098], [7.57, 1.95, 6.141], [2.004, 9.73, 7.314], [1.786, 2.094, 7.488], [1.935, 5.578, 7.519], [5.816, 9.599, 7.498], [5.825, 5.646, 7.545], [5.64, 1.951, 7.563], [1.704, 0.086, 8.706], [6.154, 7.63, 8.753], [5.61, 11.52, 8.853], [5.605, 3.782, 9.072], [2.428, 8.359, 9.13], [1.675, 3.764, 9.176], [2.247, 6.116, 9.79], [4.377, 7.1, 10.121], [0.355, 7.63, 10.198], [3.477, 0.487, 10.155], [7.472, 0.272, 10.316], [1.416, 10.041, 10.576], [3.641, 3.679, 10.509], [7.417, 3.408, 10.561], [3.819, 9.333, 10.926], [5.354, 11.073, 11.2], [7.008, 9.468, 11.498], [5.292, 5.643, 11.89], [1.354, 5.764, 11.94], [1.633, 0.341, 12.067], [3.523, 1.769, 12.094], [7.382, 1.661, 12.229], [3.429, 7.276, 12.355], [7.213, 7.347, 12.489], [7.213, 4.505, 12.742], [3.357, 4.52, 12.823], [3.015, 10.206, 12.991], [1.558, 2.759, 13.472], [5.385, 2.696, 13.47], [1.448, 8.454, 13.628], [5.221, 8.411, 13.635], [7.205, 0.342, 14.482], [3.4, 0.48, 14.583], [3.33, 6.187, 14.668], [7.168, 6.151, 14.704], [5.344, 4.441, 15.199], [1.465, 4.485, 15.237], [5.143, 10.254, 15.24], [1.318, 10.264, 15.32], [5.213, 7.342, 15.921], [5.395, 1.571, 15.831], [1.398, 7.356, 15.915], [1.5, 1.594, 15.816], [3.282, 9.084, 16.482], [3.4, 3.295, 16.449], [7.123, 9.112, 16.467], [7.243, 3.262, 16.435], [5.26, 11.372, 17.547], [5.278, 5.544, 17.569], [1.406, 11.397, 17.564], [1.43, 5.558, 17.572], [3.428, 1.574, 18.185], [3.299, 7.332, 18.194], [7.283, 1.567, 18.195], [7.139, 7.346, 18.173], [3.311, 10.248, 18.754], [3.358, 4.438, 18.774], [7.148, 10.246, 18.754], [7.206, 4.441, 18.766], [5.233, 8.464, 19.364], [5.313, 2.695, 19.424], [1.382, 8.465, 19.359], [1.468, 2.698, 19.425], [3.355, 0.406, 20.557], [3.355, 6.161, 20.51], [7.2, 0.406, 20.558], [7.2, 6.162, 20.5], [5.228, 10.173, 21.0], [5.286, 4.467, 21.111], [1.38, 10.174, 20.995], [1.438, 4.469, 21.112]]}, "structure_relaxed_in_r2scan": {"lattice_angstrom": [[7.693, 0.0, 0.0], [0.0, 11.539, 0.0], [-0.459, 0.96, 36.797]], "species": ["Rh", "Rh", "Rh", "Rh", "As", "As", "As", "As", "As", "As", "As", "As", "Rh", "Rh", "Rh", "Rh", "Rh", "Rh", "Si", "Si", "Rh", "Rh", "Si", "Si", "Si", "Si", "Si", "Si", "Si", "Si", "Rh", "Rh", "Si", "Si", "Si", "Si", "Si", "Si", "Si", "Si", "Si", "Si", "Si", "Si", "Si", "Si", "Si", "Si", "Si", "Si", "Si", "Si", "Si", "Si", "Si", "Si", "Si", "Si", "Si", "Si", "Si", "Si", "Si", "Si", "Si", "Si", "Si", "Si", "Si", "Si", "Si", "Si", "Si", "Si", "Si", "Si", "Si", "Si", "Si", "Si", "Si", "Si", "Si", "Si", "Si", "Si", "Si", "Si", "Si", "Si", "Si", "Si", "Si", "Si", "Si", "Si", "Si", "Si", "Si", "Si", "Si", "Si", "Si", "Si", "Si", "Si", "Si", "Si", "Si", "Si", "Si", "Si", "Si", "Si", "Si", "Si", "Rh", "Si", "Si", "Si", "Si", "Rh", "Si", "Si", "Si", "Rh", "Si", "Si", "Si", "Si", "Rh", "Rh", "Rh", "Rh", "Rh", "Rh", "Rh", "As", "As", "As", "As", "As", "As", "As", "As", "Rh", "Rh", "Rh", "Rh", "Rh", "Rh", "Rh", "Rh", "As", "As", "As", "As", "As", "As", "As", "As", "Rh", "Rh", "Rh", "Rh", "Rh", "Rh", "Rh", "Rh", "As", "As", "As", "As", "As", "As", "As", "As", "Rh", "Rh", "Rh", "Rh"], "cartesian_positions_angstrom": [[1.976, 6.352, -15.215], [5.826, 6.35, -15.215], [1.924, 0.739, -15.077], [5.768, 0.739, -15.077], [3.78, 8.275, -14.548], [-0.065, 8.275, -14.547], [-0.009, 2.351, -14.39], [3.838, 2.347, -14.386], [1.926, 4.686, -13.391], [5.773, 4.686, -13.389], [5.761, 10.95, -12.939], [1.915, 10.949, -12.94], [3.868, 6.445, -12.861], [0.023, 6.445, -12.86], [7.65, 9.156, -12.273], [3.807, 9.155, -12.272], [3.848, 3.692, -12.244], [7.695, 3.693, -12.244], [1.904, 7.662, -11.696], [5.749, 7.66, -11.696], [5.773, 1.468, -11.335], [1.925, 1.468, -11.335], [7.692, 11.526, -11.249], [3.846, 11.526, -11.25], [0.007, 5.565, -10.646], [3.854, 5.565, -10.647], [0.001, 2.496, -10.185], [3.847, 2.494, -10.185], [3.847, 9.632, -9.956], [7.693, 9.631, -9.956], [1.922, 4.073, -9.934], [5.767, 4.072, -9.933], [1.933, 6.419, -9.48], [5.779, 6.418, -9.479], [5.77, 1.804, -8.867], [1.924, 1.804, -8.866], [1.924, 9.627, -8.675], [5.771, 9.628, -8.675], [5.769, 3.826, -7.566], [1.922, 3.825, -7.566], [5.772, 7.647, -7.468], [1.926, 7.646, -7.468], [1.922, 0.005, -7.4], [5.769, 0.005, -7.399], [3.845, 0.025, -6.08], [3.845, 3.869, -6.198], [3.848, 7.659, -6.124], [-0.001, 0.025, -6.08], [-0.001, 3.869, -6.198], [0.002, 7.659, -6.124], [3.846, 1.923, -4.76], [3.846, 5.77, -4.76], [3.846, 9.616, -4.76], [0.0, 1.923, -4.76], [0.0, 5.77, -4.76], [0.0, 9.616, -4.76], [5.77, 9.616, -3.4], [5.77, 1.923, -3.4], [5.77, 5.77, -3.4], [1.923, 9.616, -3.4], [1.923, 1.923, -3.4], [1.923, 5.77, -3.4], [5.77, 11.539, -2.04], [5.77, 3.846, -2.04], [5.77, 7.693, -2.04], [1.923, 11.539, -2.04], [1.923, 3.846, -2.04], [1.923, 7.693, -2.04], [0.0, 7.693, -0.68], [0.0, 0.0, -0.68], [0.0, 3.846, -0.68], [3.846, 7.693, -0.68], [3.846, 0.0, -0.68], [3.846, 3.846, -0.68], [0.0, 9.616, 0.68], [0.0, 1.923, 0.68], [0.0, 5.77, 0.68], [3.846, 9.616, 0.68], [3.846, 1.923, 0.68], [3.846, 5.77, 0.68], [1.923, 5.77, 2.04], [1.923, 9.616, 2.04], [1.923, 1.923, 2.04], [5.77, 5.77, 2.04], [5.77, 9.616, 2.04], [5.77, 1.923, 2.04], [1.923, 7.693, 3.4], [1.923, 11.539, 3.4], [1.923, 3.846, 3.4], [5.77, 7.693, 3.4], [5.77, 11.539, 3.4], [5.77, 3.846, 3.4], [3.846, 3.846, 4.76], [3.846, 7.693, 4.76], [3.846, 0.0, 4.76], [0.0, 3.846, 4.76], [0.0, 7.693, 4.76], [0.0, 0.0, 4.76], [3.868, 5.743, 6.162], [3.941, 9.624, 6.06], [3.759, 1.938, 6.158], [7.708, 5.743, 6.156], [7.698, 9.618, 6.094], [7.568, 1.944, 6.15], [1.998, 9.715, 7.319], [1.782, 2.054, 7.513], [1.938, 5.574, 7.521], [5.813, 9.603, 7.489], [5.8, 5.642, 7.538], [5.636, 1.944, 7.576], [1.725, 0.046, 8.731], [6.14, 7.637, 8.739], [5.629, 11.508, 8.868], [5.586, 3.784, 9.088], [2.401, 8.34, 9.126], [1.661, 3.762, 9.175], [2.256, 6.104, 9.784], [4.39, 7.049, 10.115], [0.332, 7.646, 10.18], [3.486, 0.52, 10.177], [7.45, 0.266, 10.342], [1.403, 10.039, 10.563], [3.627, 3.603, 10.522], [7.412, 3.408, 10.574], [3.812, 9.283, 10.907], [5.319, 11.04, 11.218], [6.989, 9.433, 11.5], [5.294, 5.627, 11.859], [1.317, 5.729, 11.897], [1.639, 0.345, 12.05], [3.526, 1.777, 12.137], [7.381, 1.675, 12.235], [3.542, 7.3, 12.374], [7.246, 7.31, 12.493], [7.188, 4.491, 12.762], [3.291, 4.548, 12.775], [3.046, 10.226, 12.967], [1.555, 2.761, 13.473], [5.408, 2.654, 13.484], [1.49, 8.456, 13.597], [5.286, 8.512, 13.605], [7.225, 0.351, 14.493], [3.416, 0.501, 14.57], [3.38, 6.216, 14.645], [7.186, 6.169, 14.699], [5.276, 4.459, 15.161], [1.421, 4.499, 15.197], [5.17, 10.297, 15.254], [1.36, 10.275, 15.271], [5.305, 7.358, 15.896], [5.438, 1.621, 15.84], [1.496, 7.349, 15.884], [1.51, 1.624, 15.831], [3.313, 9.129, 16.472], [3.391, 3.305, 16.431], [7.163, 9.157, 16.45], [7.25, 3.285, 16.417], [5.249, 11.392, 17.541], [5.263, 5.545, 17.524], [1.397, 11.39, 17.538], [1.431, 5.56, 17.532], [3.473, 1.637, 18.197], [3.4, 7.34, 18.139], [7.31, 1.624, 18.207], [7.251, 7.36, 18.122], [3.278, 10.302, 18.72], [3.306, 4.463, 18.729], [7.123, 10.305, 18.71], [7.162, 4.463, 18.712], [5.3, 8.448, 19.333], [5.338, 2.685, 19.435], [1.453, 8.451, 19.331], [1.491, 2.683, 19.434], [3.362, 0.396, 20.589], [3.401, 6.196, 20.471], [7.207, 0.397, 20.588], [7.248, 6.195, 20.459], [5.222, 10.161, 20.948], [5.24, 4.481, 21.073], [1.372, 10.162, 20.946], [1.392, 4.484, 21.072]]}}], "notes_on_the_results": {"notes": ["in all of its cells the two crystals have mixed, so the interface isn't abrupt: the barrier there is that of the mixed layer found, and not of the contact's own crystal and face, and the interface energy includes the heat of that reaction, as far as this thin cell and short search let it go", "the search could add or remove atoms at the chemical potentials given, as if from a reservoir, and the interface energy includes what that gained; had the two crystals been their only source, with pure elements left over, the same cells would give 0.70 J/m², or less if those elements reacted in turn"]}, "run_times": ["structure search with the learned potential PET-MAD, 3 runs (137 to 199 atoms): 909 to 1,000 s each on 16 vCPUs (AMD EPYC, Intel Xeon).", "r²SCAN relaxation in our DFT code, 3 runs (137 to 199 atoms): 231 to 513 s each on 16 vCPUs (AMD EPYC).", "r²SCAN single point in our DFT code (137 atoms): 696 s on 16 vCPUs (AMD EPYC).", "r²SCAN single point in our DFT code, 2 runs (181 to 199 atoms): 167 to 220 s each on 16 vCPUs (AMD EPYC, Intel Xeon)."]}